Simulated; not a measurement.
{"title": "Selective deposition: MoCl₅ [molybdenum pentachloride] on a layer of the inhibitor ethanedithiol [1,2-ethanedithiol] on bare Mo(110)", "layer": {"each_molecule_binds_by": "ethanedithiol → C₂H₄* + 2 S* + H₂", "molecules_in_the_full_cell": 3, "molecules_per_nm2": 2.0, "note": "The layer is taken as given here, whether or not it would form and last at a process's temperature."}, "notation": "A star marks what is bound to the surface, and an inhibitor's group is written as its formula in square brackets.", "series": [{"series": "Selective deposition: MoCl₅ [molybdenum pentachloride] on a layer of ethanedithiol [1,2-ethanedithiol] on each surface", "what_changes": "the surface"}, {"series": "Selective deposition: each precursor on a layer of ethanedithiol [1,2-ethanedithiol] on bare Mo(110)", "what_changes": "the precursor"}, {"series": "Selective deposition: MoCl₅ [molybdenum pentachloride] on a layer of each inhibitor on bare Mo(110)", "what_changes": "the inhibitor"}], "method": {"slab": "The slab was cut from the bulk crystal, with 4 atomic layers. The lowest 2 are held at the bulk's places. Its pattern was then repeated in a wider cell. Learned potentials proposed the layer's packing. For this record DFT relaxed all but the 44 held atoms of the slab's 112 (Mo₈₈C₆H₁₂S₆), in a periodic cell of 12.96 by 13.34 Å at 117° (1.54 nm²) that is 25 Å high. Those atoms and that height are the full layer's.", "dft": "Plane-wave PAW DFT, with a cutoff of 510 eV (around which the plane waves fade out), a 2×2 mesh of k-points shifted from Γ by 0.5 and 0.5 of a step, Gaussian smearing of 0.2 eV and a dipole correction. Each gas is one molecule in a box, at the same cutoff. Structures were converged on r²SCAN+rVV10's own forces, to 0.05 eV/Å, or at worst 0.1, unless a doubt says otherwise, by our optimiser, in which a learned potential only chooses the next point. Each energy is then a single point with a search for lower electronic states, magnetic ones included. The values in optB88-vdW and rev-vdW-DF2 are such single points on r²SCAN+rVV10's structures, and not those methods' own minima or saddles.", "search": "The structures were proposed by the potential PET-MAD (PET-MAD-S 1.6, learned from r²SCAN without spin), with D3(BJ) added. For binding, the whole precursor was dropped on the layer from up to 32 starts, and the lowest were briefly annealed with the layer. A reaction's own start counts as bound too, unless the potential's way in to it has a hump that would hinder it. A lower start behind such a hump is noted, or listed as a reaction if it binds by over 1.8 eV. Each search's energies count from the lowest, in DFT, of a few forms of the layer alone, among them any lower one that it had itself made. These reactions were searched, unless a note says otherwise: the sort that is fastest on the clean face and up to two others, at the roomiest places that the layer leaves, and the likeliest of a few sorts of attack on the inhibitor. For each, the precursor was lowered into the layer from up to 32 starts, held with its bonds half made, and annealed. The lowest structures were climbed to saddles, or scanned along those bonds. Where the top was low, the precursor was also drawn back out by stages, to look for a higher point on its way in. DFT then converged the best path's top and its products, but didn't follow the path between them. A saddle has a negative curvature in DFT along the reacting bonds, and may have soft unstable motions besides. Where none was reached, the top is a structure that springs held, without the springs' energy, which can lie above or below the true saddle. Where the way in has a top too, the values are for the one whose free energy at 500 K is estimated to be higher, and each rate takes whichever is higher by its own method and temperature. A second learned potential also annealed some of the best structures, and its structure is used where DFT found that clearly lower. A lower pose or path, or another reaction altogether, may exist.", "states": "All of these are r²SCAN+rVV10's, unless a key names another method. An atom's number is its place in the cell, and a bonded neighbour is any atom within about 1.3 times the sum of the covalent radii, which at a saddle can be a mere contact. Energies count from the surface before the step, with any arriving gas far away. Atoms' moments are Hirshfeld's. The dipole is the whole cell's, and is positive where its positive end is on top. The room above a site is the mean distance to the inhibitors' nearest heavy atom from points 1.5, 3 and 4.5 Å above it, each counted up to 6 Å. Positions are those of the precursor and the atoms that hold it, with the vacuum along +z.", "rates": "Rates are by transition-state theory, from each named method's energies on r²SCAN+rVV10's structures, with a value for each temperature. The spread is the range of the methods' logarithms. rev-vdW-DF2 and optB88-vdW are close kin, so their agreement shows little. Gases are ideal, with their translation, rigid rotation, symmetry number and spin. Vibrations from the clean face are r²SCAN+rVV10's harmonic ones for the same sort of state without the inhibitor, so they leave out any entropy that crowding takes. Estimated vibrations come from a rule of ours, which turns a gas's rigid motions into soft vibrations and is fitted to calculated ones, so their prefactors are only typical ones. On 919 calculated states, most of them outside that fit, it misses the free energy's thermal part by 12% on average (about 13-fold in a rate at 280 °C), and by far more with bulky ligands, so it's shifted to match a like calculated state where there is one. Every site is taken to cover 0.2 nm², to match the calculated one, to ignore its neighbours and to trap each molecule that strikes it while it's empty. Desorption follows from that by detailed balance. “At once” marks a constant over kT/h, about 10¹³ s⁻¹, where this theory fails and no spread is given. A reaction's rate is how fast an unreacted site is converted for good, if that were its only reaction. A product can fall back until its by-product leaves, or until a further step uses it up, which is assumed to take a second. Only the time that a site spends unreacted is counted, so a rate can exceed that step's. A reaction with no barrier, whose product lies below the bound molecule, is taken straight from the gas, with no wait as that molecule, so its rate is an upper limit. The rate includes the wait for a molecule, so it can't exceed the collisions, and methods that all reach that limit may still differ on the barrier. Tunnelling, other conformers and a weakly bound molecule's free gliding are left out, so the spread isn't the whole error. These are single steps on an ideal face, and not rates of growth."}, "known_errors": ["This method's transition states missed our check against measurements: r²SCAN+rVV10 put 18 of 19, mostly of small molecules on silicon and metals, lower against the gas than experiments do, and was off by 0.38 eV on average (76% of their mean size, or 3.7 decades in a rate at 250 °C), and rev-vdW-DF2 by 0.30 eV (59%). A second check judged r²SCAN+rVV10's mean errors by pass marks that we fixed beforehand. Its measurements are mostly of small molecules, and its desorptions mostly of weakly bound ones, near 200 K. The 55 free-energy barriers to desorption from metals were 22% off, mostly too high, which passes, but is no better than guessing one value for all (rev-vdW-DF2 was 30% off, mostly too low, and misses). Without Au and Ag r²SCAN+rVV10's error is 32%, which would miss. The 31 on bare oxides and graphite were 18% off, which passes (rev-vdW-DF2 was 29% off, and misses). The 20 prefactors of desorption were 1.5 decades off, mostly too high, which only just passes, but is no better than guessing one value for all. The 16 free-energy barriers to a first reaction on metals were 26% off, mostly too low, which misses (rev-vdW-DF2 was 26% off, mostly too low, and misses). The 14 free-energy barriers to a layer's decomposition on metals were 51% off, mostly too high, which misses, and is no better than guessing one value for all (rev-vdW-DF2 was 50% off, and misses). The worst was four times too high, in a perfect layer that left its fragments no free site, and 3 more layers gave no value. The 10 chances that a precursor reacts at a collision were 4.2 decades off, too high in 8, which misses, and is no better than guessing one value for all (rev-vdW-DF2 was 4.0 decades off, too high in 8, and misses). About half of those references are our estimates from the dose that saturates a face, whereas the calculation is for its best site. The 12 chances that H₂ or CH₄ reacts at a collision with a metal were 1.6 decades off, too high in 12, which passes (rev-vdW-DF2 was 1.0 decades off, too high in 10, and passes). The 43 full layers' densities were 27% off, which misses. On metals the outcome was right for 42 of 43 molecules that react on heating, and 18 of 27 that leave whole, which misses. Another 5 of its slowest cases hadn't ended. No rate was checked for a precursor of Mo, Ru or Hf, on a native oxide, or for any precursor on a layer.", "The layer is one packing in a small periodic cell, on an ideal slab, and a missing molecule repeats in every cell. A real layer has a range of gaps, and boundaries and dirt, and can spread aside to make room. A co-reactant can also change it, as by hydrolysing a silane's remaining ligands. So these numbers don't say whether a real film grows. No barrier in a layer has been checked against a measurement.", "Forty cases on layers were searched again, from another seed and with twice the effort. In r²SCAN+rVV10, 76 bound states moved by 0.06 eV on average (5% of the binding), and three were lower by 0.2 to 0.9 eV. 126 reactions' tops moved by 0.15 eV (13% of their mean distance from the gas's level): 12 were lower by 0.2 to 1.3 eV, and 14 higher by 0.2 to 1.0. So the fastest rate at 250 °C moved over a hundredfold on 17 of 75 faces. Both searches share their potentials and their rules for sites, and can miss the same path.", "Outside the rates, energies are electronic ones, extrapolated to no smearing, with no zero-point, thermal or entropy terms and no spin–orbit coupling. They hold for this slab and coverage, and the slab's size wasn't varied for this case.", "These are calculated steps on ideal slabs, and no forecast of whether or where a film grows, even where the methods agree. A rule that we built on such steps called 22 of 50 published cases of selective deposition rightly (44%), where always saying “no selectivity” gets 25."], "on_the_full_layer": {"the_layer_alone": {"room_above_the_roomiest_site_Å": 2.5, "work_function_eV": 4.48, "dipole_e_Å": 0.31}, "binding": {"notes_on_the_results": {"doubts": ["No sound bound state of the whole precursor was found, but a pose reacted as DFT relaxed it."]}}, "reactions": [{"sort": "scission of its Mo–Cl bond", "equation": "MoCl₅ → MoCl₄* + Cl*", "outcome": "No barrier to the change of bonds was calculated, since in the learned potential this path's top lay over 0.4 eV under the gas, and the precursor didn't stay whole at its start.", "values": [{"quantity": "reaction energy with all the products on the surface, from the layer and the gas apart", "eV": {"r²SCAN+rVV10": -2.44, "optB88-vdW": -1.99, "rev-vdW-DF2": -1.97}, "agreement": "The slab's 3 methods with dispersion agree on the sign, and span 0.47 eV, or 19% of r²SCAN+rVV10's value."}], "states": [{"state": "the products on the surface", "energy_eV": -2.44, "lengths_Å": {"Mo113–Cl115": 4.57, "Mo113–Mo76": 4.5, "Cl115–Mo80": 2.53}, "height_of_its_Mo_above_the_undisturbed_layer's_highest_heavy_atom_Å": 1.5, "bonded_neighbours_Å": {"Mo76": "S112 2.47, Cl115 2.49, 10 Mo at 2.72 to 3.22", "Mo80": "S104 2.46, S96 2.52, Cl115 2.53, 10 Mo at 2.76 to 3.25", "Mo113": "Cl118 2.30, Cl117 2.30, Cl116 2.33, Cl114 2.57, S95 2.60, S112 2.62", "Cl115": "Mo76 2.49, Mo81 2.51, Mo80 2.53"}, "bader_charges_e": {"Mo76": 0.37, "Mo80": 0.57, "Mo113": 1.69, "Cl115": -0.56}, "moments_muB": {"cell": 2.46, "Mo76": 0.01, "Mo80": 0.0, "Mo113": 1.95, "Cl115": 0.0}, "work_function_eV": 5.56, "dipole_e_Å": -0.62}]}, {"sort": "the reaction of a pose as DFT relaxed it", "equation": "MoCl₅ → its products* (Mo–Cl parted)", "outcome": "A pose that the learned potential had reached from the gas, with springs keeping the precursor whole, reacted as DFT relaxed it. No barrier before that pose was searched for.", "values": [{"quantity": "reaction energy with all the products on the surface, from the layer and the gas apart", "eV": {"r²SCAN+rVV10": -2.74, "optB88-vdW": -2.1, "rev-vdW-DF2": -2.06}, "agreement": "The slab's 3 methods with dispersion agree on the sign, and span 0.68 eV, or 25% of r²SCAN+rVV10's value."}], "states": [{"state": "the products on the surface", "energy_eV": -2.74, "height_of_its_Mo_above_the_undisturbed_layer's_highest_heavy_atom_Å": 1.7, "bonded_neighbours_Å": {"Mo113": "Cl114 2.27, Cl116 2.29, Cl118 2.31, Cl117 2.80, Cl115 2.83, S103 2.51"}, "bader_charges_e": {"Mo113": 1.63}, "moments_muB": {"cell": 2.77, "Mo113": 2.12}, "work_function_eV": 5.53, "dipole_e_Å": -0.59}], "positions_Å": {"the products on the surface": "Mo68 4.25 11.40 12.67; Mo69 3.92 8.65 12.73; Mo70 3.42 6.10 12.62; Mo72 1.48 10.76 12.82; Mo73 1.22 8.04 12.62; Mo74 0.77 5.32 12.80; S103 -0.16 9.17 14.34; Mo113 1.37 8.87 16.32; Cl114 0.85 10.80 17.41; Cl115 3.12 10.44 14.73; Cl116 -0.07 7.48 17.44; Cl117 1.93 6.69 14.66; Cl118 3.32 8.26 17.40"}}], "not_searched": ["No further reaction was searched, since in the learned potential the precursor reacts freely with the face itself."], "rates": {"celsius": [250, 400, 550], "gas_pressure_Pa": 10, "log10_collisions_with_a_site_per_second": [4.1, 4.1, 4.0], "reactions": [{"equation": "MoCl₅ → MoCl₄* + Cl*", "note": "No barrier was found on the path to its product. By r²SCAN+rVV10 at 400 °C its product mostly falls back, so its rate rests on the assumed further step, and would be higher if that is quicker.", "vibrations": "from the clean face", "log10_rate_per_site_per_second_if_it_were_the_only_reaction": {"r²SCAN+rVV10": [4.1, 3.2, 0.1], "rev-vdW-DF2": [3.6, -0.2, -2.8], "optB88-vdW": [3.7, -0.1, -2.7], "spread": [0.5, 3.4, 2.9]}}, {"equation": "MoCl₅ → its products* (Mo–Cl parted)", "note": "No barrier was found on the path to its product. By r²SCAN+rVV10 at 550 °C its product mostly falls back, so its rate rests on the assumed further step, and would be higher if that is quicker.", "vibrations": "estimated", "log10_rate_of_first_reaching_its_product_per_site_per_second": {"r²SCAN+rVV10": [4.1, 4.1, 4.0], "rev-vdW-DF2": [4.1, 4.1, 4.0], "optB88-vdW": [4.1, 4.1, 4.0], "spread": [0.0, 0.0, 0.0]}, "log10_rate_per_site_per_second_if_it_were_the_only_reaction": {"r²SCAN+rVV10": [4.1, 4.1, 1.9], "rev-vdW-DF2": [4.0, 0.4, -2.3], "optB88-vdW": [4.1, 0.7, -2.0], "spread": [0.1, 3.7, 4.2]}}]}}, "on_the_layer_with_one_molecule_missing": {"the_layer_alone": {"room_above_the_roomiest_site_Å": 4.1, "work_function_eV": 4.49, "dipole_e_Å": 0.31}, "binding": {"value": {"quantity": "adsorption energy of the whole precursor, which is negative where it binds", "eV": {"r²SCAN+rVV10": -5.84, "optB88-vdW": -5.12, "rev-vdW-DF2": -5.27}, "agreement": "The slab's 3 methods with dispersion agree on the sign, and span 0.72 eV, or 12% of r²SCAN+rVV10's value."}, "held_by": "bonding of its Mo to the face's Mo and bonding of its Cl to the face's Mo", "shortest_distances_Å": {"its Cl to the face's Mo": 2.49, "its Mo to the face's Mo": 2.64}, "height_of_its_Mo_above_the_undisturbed_layer's_highest_heavy_atom_Å": 0.2, "bader_charge_of_the_bound_molecule_e": -1.82}, "reactions": [{"sort": "scission of its Mo–Cl bond", "equation": "MoCl₅ → MoCl₄* + Cl*", "outcome": "DFT converged a saddle, which in the learned potential leads from the whole precursor to the products. On the way in between the inhibitors, the potential found no hump that lay above both its own top of the reaction and a level 1.1 eV under the gas.", "values": [{"quantity": "energy of the saddle, from the layer and the gas apart", "eV": {"r²SCAN+rVV10": -5.75, "optB88-vdW": -5.13, "rev-vdW-DF2": -5.28}, "agreement": "The slab's 3 methods with dispersion agree on the sign, and span 0.62 eV, or 11% of r²SCAN+rVV10's value."}, {"quantity": "barrier, from the bound precursor to the saddle", "eV": {"r²SCAN+rVV10": 0.09, "optB88-vdW": -0.01, "rev-vdW-DF2": -0.01}, "agreement": "The slab's 3 methods with dispersion lie on both sides of zero, and span 0.10 eV, about a value near zero."}, {"quantity": "reaction energy with all the products on the surface, from the layer and the gas apart", "eV": {"r²SCAN+rVV10": -6.54, "optB88-vdW": -5.82, "rev-vdW-DF2": -5.97}, "agreement": "The slab's 3 methods with dispersion agree on the sign, and span 0.72 eV, or 11% of r²SCAN+rVV10's value."}], "notes": ["In optB88-vdW the atoms' moments differ much from r²SCAN+rVV10's in the products on the surface.", "In rev-vdW-DF2 the atoms' moments differ much from r²SCAN+rVV10's in the products on the surface."], "states": [{"state": "the reaction's top", "energy_eV": -5.75, "lengths_Å": {"Mo105–Cl107": 3.02, "Mo105–Mo69": 2.51, "Cl107–Mo68": 3.29}, "height_of_its_Mo_above_the_undisturbed_layer's_highest_heavy_atom_Å": 0.1, "bonded_neighbours_Å": {"Mo68": "Cl110 2.55, 11 Mo at 2.58 to 3.15", "Mo69": "11 Mo at 2.51 to 3.18, Cl106 2.54", "Mo105": "Cl108 2.37, Cl109 2.47, Cl110 2.52, Cl106 2.63, Mo69 2.51, Mo68 2.58, Mo87 3.21, Mo72 3.43", "Cl107": "Mo72 2.46, Mo71 2.59"}, "bader_charges_e": {"Mo68": 0.16, "Mo69": 0.19, "Mo105": 1.02, "Cl107": -0.6}, "work_function_eV": 5.04, "dipole_e_Å": -0.17}, {"state": "the products on the surface", "energy_eV": -6.54, "lengths_Å": {"Mo105–Cl107": 4.51, "Mo105–Mo69": 2.52, "Cl107–Mo68": 4.14}, "height_of_its_Mo_above_the_undisturbed_layer's_highest_heavy_atom_Å": 0.1, "bonded_neighbours_Å": {"Mo68": "Cl110 2.53, 11 Mo at 2.61 to 3.21", "Mo69": "11 Mo at 2.52 to 3.18, Cl106 2.56", "Mo105": "Cl108 2.31, Cl109 2.47, Cl110 2.51, Cl106 2.57, Mo69 2.52, Mo68 2.61, Mo87 3.16", "Cl107": "Mo71 2.48, Mo76 2.51, Mo72 2.61"}, "bader_charges_e": {"Mo68": 0.17, "Mo69": 0.2, "Mo105": 0.95, "Cl107": -0.6}, "moments_muB": {"cell": 0.74, "Mo68": -0.06, "Mo69": -0.1, "Mo105": 0.78, "Cl107": 0.0}, "work_function_eV": 4.65, "dipole_e_Å": 0.16}]}, {"sort": "the reaction of a pose as DFT relaxed it", "equation": "MoCl₅ → its products* (Mo–Cl parted)", "outcome": "A pose that the learned potential had reached from the gas, with springs keeping the precursor whole, reacted as DFT relaxed it. No barrier before that pose was searched for.", "values": [{"quantity": "reaction energy with all the products on the surface, from the layer and the gas apart", "eV": {"r²SCAN+rVV10": -6.2, "optB88-vdW": -5.67, "rev-vdW-DF2": -5.79}, "agreement": "The slab's 3 methods with dispersion agree on the sign, and span 0.53 eV, or 9% of r²SCAN+rVV10's value."}], "states": [{"state": "the products on the surface", "energy_eV": -6.2, "height_of_its_Mo_above_the_undisturbed_layer's_highest_heavy_atom_Å": 0.0, "bonded_neighbours_Å": {"Mo105": "Cl108 2.37, Cl109 2.40, Cl110 2.64, Cl107 2.75, S103 2.44, Mo76 2.54, Mo77 2.74, Mo72 2.76, Mo71 3.27"}, "bader_charges_e": {"Mo105": 1.08}, "work_function_eV": 5.1, "dipole_e_Å": -0.22}], "positions_Å": {"the products on the surface": "Mo68 4.25 11.39 12.57; Mo69 3.78 8.59 12.60; Mo71 1.87 13.39 12.72; Mo72 1.53 10.73 12.75; Mo75 -0.33 15.69 12.78; Mo76 -0.79 13.00 12.57; Mo77 -1.12 10.28 12.60; Mo80 -3.03 14.98 12.66; Mo81 -3.42 12.40 12.55; Mo82 -3.82 9.73 12.64; Mo105 -0.15 11.75 14.69; Cl106 3.48 10.15 14.56; Cl107 -1.24 14.27 14.71; Cl108 -0.58 11.61 17.01; Cl109 1.85 12.97 15.21; Cl110 -2.71 11.10 14.63"}}], "not_searched": ["No further reaction was searched, since in the learned potential the precursor reacts freely with the face itself."], "note_on_the_rates": "The bound precursor hardly leaves at these temperatures, so its metal is taken up however slowly it then reacts.", "rates": {"celsius": [250, 400, 550], "gas_pressure_Pa": 10, "log10_collisions_with_a_site_per_second": [4.1, 4.1, 4.0], "the_whole_molecule": {"vibrations": "estimated", "entropy_of_adsorption_J_per_mol_K_at_400_C_and_1_bar": -195, "desorption": {"log10_prefactor_per_second_at_400_C": 18.1, "arrhenius_activation_energy_eV_at_400_C": {"r²SCAN+rVV10": 5.7, "rev-vdW-DF2": 5.13, "optB88-vdW": 4.98}, "log10_rate_constant_per_second": {"r²SCAN+rVV10": [-36.9, -24.6, -16.9], "rev-vdW-DF2": [-31.4, -20.3, -13.4], "optB88-vdW": [-29.9, -19.2, -12.4], "spread": [7.0, 5.4, 4.5]}}, "log10_share_of_sites_taken_if_it_did_not_react": {"r²SCAN+rVV10": [0.0, 0.0, 0.0], "rev-vdW-DF2": [0.0, 0.0, 0.0], "optB88-vdW": [0.0, 0.0, 0.0], "spread": [0.0, 0.0, 0.0]}}, "reactions": [{"equation": "MoCl₅ → MoCl₄* + Cl*", "vibrations": "from the clean face and estimated", "over_its_transition_state_from_the_bound_molecule": {"log10_prefactor_per_second_at_400_C": 13.2, "log10_rate_constant_per_second": {"r²SCAN+rVV10": [11.8, 12.1, 12.3], "rev-vdW-DF2": [12.7, 12.8, 12.9], "optB88-vdW": [12.8, 12.9, 12.9], "spread": [1.0, 0.8, 0.6]}}, "log10_rate_per_site_per_second_if_it_were_the_only_reaction": {"r²SCAN+rVV10": [4.1, 4.1, 3.8], "rev-vdW-DF2": [4.1, 4.1, 3.9], "optB88-vdW": [4.1, 4.1, 3.8], "spread": [0.0, 0.0, 0.1]}}, {"equation": "MoCl₅ → its products* (Mo–Cl parted)", "note": "No barrier was found on the path to its product, so its rate is an upper limit.", "vibrations": "estimated", "log10_chance_that_a_colliding_molecule_reacts_before_it_leaves": {"r²SCAN+rVV10": [0.0, 0.0, 0.0], "rev-vdW-DF2": [0.0, 0.0, 0.0], "optB88-vdW": [0.0, 0.0, 0.0], "spread": [0.0, 0.0, 0.0]}, "log10_rate_per_site_per_second_if_it_were_the_only_reaction": {"r²SCAN+rVV10": [4.1, 4.1, 4.0], "rev-vdW-DF2": [4.1, 4.1, 4.0], "optB88-vdW": [4.1, 4.1, 4.0], "spread": [0.0, 0.0, 0.0]}}]}}, "run_times": ["annealing of the layer with the learned potential PET-MAD and D3(BJ), 2 runs (104 to 112 atoms): 284 to 311 s each on 16 vCPUs (AMD EPYC 9755).", "search for the precursor's poses on the layer with the learned potential PET-MAD and D3(BJ), 2 runs (110 to 118 atoms): 752 to 763 s each on 16 vCPUs (AMD EPYC 9755).", "search for the precursor's reaction in the layer with the learned potential PET-MAD and D3(BJ), 2 runs (110 to 118 atoms): 1,387 to 1,969 s each on 16 vCPUs (AMD EPYC 9755).", "r²SCAN+rVV10 relaxation of a molecule in the DFT code, with the learned potential PET-MAD choosing the steps (6 atoms): 102 s on 8 vCPUs (AMD EPYC).", "r²SCAN+rVV10 single point of a molecule in the DFT code, with a search for lower electronic states (6 atoms): 49 s on 8 vCPUs (AMD EPYC).", "r²SCAN+rVV10 relaxation, with the learned potential PET-MAD choosing the steps, 9 runs (110 to 118 atoms): 344 to 984 s each on 32 vCPUs (AMD EPYC, Intel Xeon).", "r²SCAN+rVV10 single point, with a search for lower electronic states, 6 runs (110 to 118 atoms): 355 to 919 s each on 32 vCPUs (AMD EPYC, Intel Xeon).", "r²SCAN+rVV10 relaxation, with the learned potential PET-MAD choosing the steps, 2 runs (104 to 112 atoms): 79 to 118 s each on 16 vCPUs (AMD EPYC).", "r²SCAN+rVV10 single point, with a search for lower electronic states, 2 runs (104 to 112 atoms): 1,024 to 1,407 s each on 16 vCPUs (AMD EPYC, Intel Xeon).", "rev-vdW-DF2 single point, with a search for lower electronic states, 4 runs (104 to 112 atoms): 370 to 399 s each on 16 vCPUs (AMD EPYC).", "optB88-vdW single point, with a search for lower electronic states, 4 runs (104 to 112 atoms): 375 to 831 s each on 16 vCPUs (AMD EPYC, Intel Xeon).", "rev-vdW-DF2 single point of a molecule in the DFT code, with a search for lower electronic states (6 atoms): 35 s on 8 vCPUs (AMD EPYC).", "optB88-vdW single point of a molecule in the DFT code, with a search for lower electronic states (6 atoms): 52 s on 8 vCPUs (AMD EPYC).", "rev-vdW-DF2 single point, with a search for lower electronic states, 4 runs (110 to 118 atoms): 191 to 488 s each on 32 vCPUs (AMD EPYC, Intel Xeon).", "optB88-vdW single point, with a search for lower electronic states, 4 runs (110 to 118 atoms): 199 to 321 s each on 32 vCPUs (AMD EPYC, Intel Xeon).", "anneals by molecular dynamics, and relaxations with a learned potential, and not DFT, 2 runs (110 atoms): 39 to 119 s each on one shared H100.", "r²SCAN+rVV10 search for a saddle in the DFT code, with the learned potential PET-MAD choosing the steps (110 atoms): 964 s on 32 vCPUs (AMD EPYC)."]}